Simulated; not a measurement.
{"material": "monolayer GeS on Ni(111)", "family": "contacts to monolayer semiconductors", "design": {"channel": "GeS", "contact": "Ni", "face": null}, "method": "r²SCAN+rVV10 with PAW at 420 eV and 0.1 eV of Gaussian smearing relaxes one sheet on a slab at least 6.5 Å thick, from a structure that the learned potential PET-MAD has chosen and relaxed. A metal's values are the mean of two thicknesses. The free sheet's band edges are HSE06's, with spin–orbit shifts from r²SCAN in VASP.", "check_against_measurements": {"summary": "Against published spectra of 18 monolayers on clean conductors (such as those of Bruix et al.), hole barriers were 0.20 eV off (root mean square, and 0.64 at worst), and the change from one channel to another 0.13 eV off, while three monolayer transistors' electron barriers (Xing et al. and Liu et al.) were 0.16 to 0.63 eV under the calculated ones. The change from one contact to another is much less sure: in those spectra it was 0.23 eV off, no better than predicting no change (0.20), and in devices, mostly of thicker flakes that were calculated as one sheet, it was 0.34 eV off against 0.42, a gain that rests on one laboratory's series, with only 5 of 14 large calculated changes measured at half their size or more. One more measured contact gave no result, as its relaxation didn't settle. A later comparison, with one spectrum each of MoSSe, WSSe, PtTe₂, phosphorene, arsenene and PbI₂ (such as that of Sakano et al.), was worse: their hole barriers were 0.38 eV off (0.73 for phosphorene), and a change of channel 0.41 eV, against 0.73 for predicting none. Beyond those, only the dichalcogenides of Mo and W, PtSe₂, InSe and GaSe were compared. The other properties, the metallic compounds and most of the other contacts weren't.", "properties": {"electron barrier": {"bar": "missed, with an error of 0.23 eV in a change of contact in spectra, against 0.20 for predicting no change, though it met the bar in devices and, over all the spectra, for a change of channel", "least_change_taken_as_resolved": "0.45 eV"}, "hole barrier": {"bar": "missed, with an error of 0.23 eV in a change of contact in spectra, against 0.20 for predicting no change, though it met the bar in devices and, over all the spectra, for a change of channel", "least_change_taken_as_resolved": "0.45 eV"}}, "failed": {"a barrier's change between two contacts, against spectra": "an error in a change of 0.23 eV, against a bar of 0.40 and 0.20 for predicting no change, though it beat that against devices"}}, "no_result": "The electrons did not reach self-consistency.", "run_times": ["starting structure from the learned potential PET-MAD, 2 runs (176 to 204 atoms): 224 to 373 s each on 16 vCPUs (AMD EPYC).", "r²SCAN+rVV10 relaxation in our DFT code, 6 runs (176 to 204 atoms): 5,565 to 8,134 s each on 60 vCPUs (AMD EPYC, Intel Xeon).", "r²SCAN+rVV10 single point in our DFT code, 2 runs (176 to 204 atoms): 4,895 to 11,179 s each on 60 vCPUs (AMD EPYC, Intel Xeon).", "a step, with no result, 2 runs: 15,110 to 34,750 s each on 60 vCPUs (Intel Xeon)."]}